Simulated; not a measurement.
{"formula": "K3Mn2InCl9", "space_group": "P-3m1", "property": "relaxed structure and formation energy", "method": {"name": "r²SCAN+U+rVV10 (U = 1.7 eV on Mn)", "program": "dft", "known_error": "On oxides and halides with a U in our tests, it missed measured formation enthalpies by 0.03 eV per atom and volumes by 2% on average. Its competing phases and elements may have used any of our builds. Put on one zero, their energies agreed within 0.13 meV per atom in nine of ten, but about one magnetic run in fifty ended in another state."}, "notes": ["A learned potential took the relaxation's first steps, and DFT finished it. No distortion of lower symmetry was looked for, except any that an order of spins or orbitals brings, so the crystal may be unstable against one.", "The hull is built from a list of measured and predicted phases of these elements, in the same method. Most of those were relaxed by a learned potential and then loosely by DFT, which in a few left the potential's cell as it was.", "The energies of the metals with a U, and of O₂, F₂ and Cl₂, each have a shift that is fitted to measured formation enthalpies.", "The states at the Fermi level are averaged over about 0.1 eV.", "A label such as K1 counts that element's sites, in the structure's order.", "The formation energy is relative to bcc K, Mn's fitted energy, fcc In and Cl₂'s fitted energy.", "Our list of phases has no other structure of this formula, so none was compared.", "r²SCAN+U+rVV10 can choose the wrong magnetic order, or give one to a crystal that really has none."], "caution": "Some of these results are doubtful; see the notes after them.", "structure": {"cell": {"a": 7.2, "c": 8.887}, "sites": [["K", "1a", 0, 0, 0], ["K", "2d", "1/3", "2/3", 0.3236], ["Mn", "2d", "1/3", "2/3", 0.8421], ["In", "1b", 0, 0, 0.5], ["Cl", "3e", 0.5, 0, 0], ["Cl", "6i", 0.1722, 0.8278, 0.6779]], "relaxed_in": "r²SCAN+U+rVV10 (U = 1.7 eV on Mn)", "before_relaxation": {"source": "a calculated one from the Alexandria database", "space_group": "P-3m1", "cell": {"a": 7.267, "c": 9.087}, "sites": [["K", "1a", 0, 0, 0], ["K", "2d", "1/3", "2/3", 0.3025], ["Mn", "2d", "1/3", "2/3", 0.8385], ["In", "1b", 0, 0, 0.5], ["Cl", "3e", 0.5, 0, 0], ["Cl", "6i", 0.1728, 0.8272, 0.6826]]}}, "values": {"formation_energy_eV_per_atom": -1.753, "energy_above_hull_meV_per_atom": 90, "band_gap_eV": 0.0, "states_at_fermi_level_per_eV_per_atom": 0.12, "unenhanced_sommerfeld_coefficient_mJ_per_K2_per_mol_of_atoms": 0.28, "density_g_per_cm3": 2.75, "volume_Å3_per_atom": 26.6, "magnetic_order": "antiferromagnetic", "kind_of_order_is_decided_in_this_method": true, "net_moment_μB_per_formula_unit": 0.0, "dimensions_of_bonding": 3, "is_polar": false, "nearest_neighbours_Å": {"Mn–Cl": 2.48, "In–Cl": 2.67, "K–Cl": 3.55}, "neighbours": {"K1": "12 Cl (6 at 3.58 and 6 at 3.60 Å) [KCl₁₂ cuboctahedron]", "K2": "12 Cl (3 at 3.55, 6 at 3.60 and 3 at 3.74 Å) [KCl₁₂ cuboctahedron]", "Mn": "6 Cl (3 at 2.48 and 3 at 2.51 Å) [MnCl₆ octahedron]", "In": "6 Cl at 2.67 Å [InCl₆ octahedron]", "Cl1": "2 Mn at 2.51 Å (180° apart) and 4 K (2 at 3.55 and 2 at 3.60 Å)", "Cl2": "1 Mn at 2.48 Å, 1 In at 2.67 Å (Mn–Cl–In 180°) and 4 K (1 at 3.58, 2 at 3.60 and 1 at 3.74 Å)"}, "lowest_mixture_of_other_formulas": [{"formula": "KMnCl3", "space_group": "Pnma", "share_of_atoms": 0.667, "formation_energy_eV_per_atom": -1.919, "structure_is_from": "the Materials Project"}, {"formula": "KInCl3", "space_group": "P-3", "share_of_atoms": 0.333, "formation_energy_eV_per_atom": -1.691, "structure_is_by_analogy": true}], "energy_above_that_mixture_meV_per_atom": 90}, "notes_on_the_results": {"notes": ["Through its 6 Cl, Mn shares corners with 3 Mn (Mn–Cl–Mn 180°) and 3 In. Through its 6 Cl, In shares corners with 6 Mn. That count leaves out K.", "Occupations of the d shells' natural orbitals, out of 1 for each spin, with U = 1.7 eV on Mn: Mn, majority 1.00 × 3, 0.98 × 2 and minority 0.12 × 2, 0.03 × 3.", "The electrons with a U may settle in several states, and this is the lowest that a search found in this cell.", "Its Fermi level lies about 0.6 eV above a gap of about 1.6 eV, with 2 electrons between them for every 30 atoms, and about 1.1 eV below a gap of about 1.3 eV, with 2 holes between them for every 30 atoms.", "The crystal comes out as a metal with its U, which suits insulators: a U favours moments, and an order of charges or orbitals that would open a gap can be missed."]}, "run_times": {"relaxation_and_ground_state": ["The learned potential PET-OMat, first guess at the structure, which DFT may not use (15 atoms): 9 s on 4 vCPUs (Intel Xeon).", "r²SCAN+U+rVV10 single point, 4 runs (spin-polarised): from 18 s (15 atoms, 36 k-points) to 42 s (30 atoms, 9 k-points, light settings) on 4 vCPUs (Intel Xeon), summing to 2.0 min.", "r²SCAN+U+rVV10 single point, 8 runs (spin-polarised, light settings): from 8 s (15 atoms, 4×4×4 k-mesh) to 39 s (30 atoms, 32 k-points) on 16 vCPUs, summing to 2.8 min.", "r²SCAN+U+rVV10 search for the lowest filling of the orbitals, 2 runs (spin-polarised, light settings): 73 s (30 atoms, 4 k-points) and 74 s (15 atoms, 9 k-points) on 4 vCPUs (Intel Xeon).", "r²SCAN+U+rVV10 relaxation, 3 runs (spin-polarised): from 20 s (15 atoms, 288 k-points, 2 steps) to 1.9 min (30 atoms, 144 k-points, 4 steps) on 16 vCPUs (Intel Xeon), summing to 2.8 min.", "r²SCAN+U+rVV10 single point with band energies (30 atoms, 144 k-points, bands at 51 k-points, spin-polarised): 1.7 min on 16 vCPUs (Intel Xeon).", "Together these used 2.2 vCPU-hours."]}}